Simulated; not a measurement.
{"formula": "Li3N", "space_group": "P6/mmm", "property": "electric field gradients and quadrupole couplings", "method": {"name": "r²SCAN", "program": "dft", "known_error": "In our tests on 74 crystals, 83 quadrupole couplings of various elements lay typically 10% from the measured ones, and within 25% four times in five, though small ones can be far off."}, "notes": ["The gradients are for atoms at rest. Vzz is the tensor's principal value of largest size. A coupling is the size of eQVzz/h, for the isotope's tabulated quadrupole moment Q (Stone, IAEA, INDC(NDS)-0833, 2021). A site's number counts its element's sites in the structure's order.", "The remaining notes are on the crystal's structure and ground state.", "The gap in r²SCAN is typically 20 to 30% too narrow, by our tests."], "structure": {"cell": {"a": 3.61, "c": 3.856}, "sites": [["Li", "1a", 0, 0, 0], ["Li", "2d", "1/3", "2/3", 0.5], ["N", "1b", 0, 0, 0.5]], "relaxed_in": "r²SCAN", "starting_structure": "a measured one from the Crystallography Open Database"}, "values": {"sites": {"Li1": {"Vzz_1e21_V_per_m2": -0.73, "asymmetry": 0.0, "isotope": "7Li", "quadrupole_coupling_size_MHz": 0.706, "highest_NQR_line_MHz": 0.353}, "Li2": {"Vzz_1e21_V_per_m2": 0.35, "asymmetry": 0.0, "isotope": "7Li", "quadrupole_coupling_size_MHz": 0.337, "highest_NQR_line_MHz": 0.169}, "N": {"Vzz_1e21_V_per_m2": 1.24, "asymmetry": 0.0, "Vzz_axis": "along c (towards a neighbouring Li)", "isotope": "14N", "quadrupole_coupling_size_MHz": 0.61, "highest_NQR_line_MHz": 0.458}}}, "ground_state": {"method": "r²SCAN", "program": "dft", "energy_above_hull_meV_per_atom": 0, "magnetic_order": "none"}, "notes_on_the_results": {"notes": ["By Löwdin's projections, N's p orbital along the axis of Vzz holds 1.60 electrons, and the two across it 1.67 each on average. These counts move charge from anions to cations, so they compare only between sites with like neighbours, and to about 0.03 electron. In our tests an imbalance of under 0.2 electron followed the gradient poorly."]}, "run_times": {"this_property": ["r²SCAN single point with electric field gradients (4 atoms, 10×10×10 k-mesh): 1 s on 4 vCPUs (AMD EPYC).", "r²SCAN single point (4 atoms, 10×10×10 k-mesh): 1 s on 4 vCPUs (AMD EPYC).", "Together these used 8 vCPU-seconds."]}}